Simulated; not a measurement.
{"formula": "ScMo2", "space_group": "Fd-3m", "property": "optical response and colour of a metal", "method": {"name": "r²SCAN", "program": "dft", "known_error": "In our tests on 21 metals, its reflectance near 633 nm missed the measured one by 4 percentage points in the median, but by 19 to 28 in copper, TiN and AuAl₂, and in an earlier test by 38 in VN."}, "notes": ["The spectrum is that of independent particles, without local fields or spin–orbit coupling. The free electrons' damping isn't calculated, but taken as 0.1 eV. The transitions between bands are smeared by 0.1 eV, and their lifetimes, which would smooth peaks and dips, are left out.", "A reflectance is a flat surface's at normal incidence, and the colour is that of its mirror reflection in daylight. They and ε are means over polarisations. The film is free-standing and has that mean ε, and the sunlight is AM1.5G. The sphere is far smaller than the wavelength, and a value for a range is a mean over photon energy.", "The lowest plasmon is taken as the first energy at which ε₁ rises through zero with an ε₂ under 2, or under 5 if that zero is sharp. The strongest peak of energy loss can lie far higher. Over 8 eV ε₁ often grazes zero, so the plasmon can be many eV wide, and another zero could have counted. Its energy hasn't been tested against measurement."], "values": {"unscreened_plasma_energy_of_free_electrons_eV": 5.7, "lowest_plasmon_eV": 10.2, "interband_onset_eV": null, "reflectance_percent": {"450 nm": 61, "550 nm": 68, "633 nm": 66, "650 nm": 66}, "permittivity_at_633_nm": {"ε1": -6.5, "ε2": 36}, "interband_ε2": {"0.5 eV": 99, "0.75 eV": 66, "1 eV": 36, "1.25 eV": 30, "1.5 eV": 35, "2 eV": 35, "3 eV": 19, "5 eV": 11}, "plasmonic_quality_−ε1/ε2_at_633_nm": 0.18, "colour_CIELAB": {"L*": 85, "a*": -2, "b*": 4, "C*": 5}, "sunlight_absorbed_by_an_opaque_piece_percent": 32, "daylight_through_a_10_nm_film_percent": 13, "absorption_of_a_small_sphere_in_water_um2_per_um3": {"400 to 700 nm": 11, "700 to 1350 nm": 3.8}, "mean_interband_ε2_from_800_to_2500_nm": 48}, "structure": {"origin_choice": 2, "cell": {"a": 7.575}, "sites": [["Sc", "8a", 0.125, 0.125, 0.125], ["Mo", "16d", 0.5, 0.5, 0.5]], "relaxed_in": "r²SCAN", "starting_structure": "a calculated one from the Open Quantum Materials Database"}, "ground_state": {"method": "r²SCAN", "program": "dft", "energy_above_hull_meV_per_atom": 22, "magnetic_order": "none"}, "notes_on_the_results": {"notes": ["The mean ε₁ first rises through zero at 1.59 eV, but with an ε₂ of 36 that is too damped to count as a plasmon. The lowest zero that is sharp, or has little loss, is the plasmon at 10.20 eV.", "The mean ε₂ of the transitions between bands is already over 1 at 0.3 eV, the lowest energy that is looked at, so no onset is given. A clear window, in which it stays under 1 just above the plasmon, is looked for only where the plasmon lies under 5 eV.", "The absorption of a small sphere of it in water has no strong, clear peak between 0.5 and 5 eV, but rises to 47 μm² per μm³ by 5 eV. The sphere's plasmon needs ε₁ near −3.5 and a small ε₂."]}, "run_times": {"this_property": ["r²SCAN single point with independent-particle optics (6 atoms, 8×8×8 k-mesh, 105 bands, k·p interpolation between the k-points): 41 s on 4 vCPUs (Intel Xeon)."]}}